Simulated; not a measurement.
{"material": "amorphous Zn₇₃Hf₂₀Ga₇ oxide", "nominal_atomic_percent": {"Ga": 3.13, "Hf": 8.95, "O": 55.26, "Zn": 32.66}, "how_its_cells_were_made": "The learned potential PET-MAD-S 1.6 cooled 6 melts of about 100 atoms (starting temperature 3700 to 4400 K) at 81 to 96 K/ps, with its pressure corrected to DFT's, to 45% of their starting temperature, and then to 300 K in a few ps. VASP, in r²SCAN+rVV10 without spin, then relaxed each glass's atoms and volume at 0 K. Springs kept the hot anions from pairing. So fast a quench leaves more disorder than a real glass has, and the composition may really crystallise or unmix.", "cells": 6, "density": {"method": "The volume that VASP's r²SCAN+rVV10 gave after the learned potential's quench.", "known_error": "It was 4% from the measured density (root mean square) in 45 oxide glasses and dense films.", "g_per_cm3": 6.37}, "thermal_conductivity": {"method": "Calculated by the harmonic theory of Allen and Feldman, in r²SCAN+rVV10 without spin, by our plane-wave PAW DFT code. That relaxed each cell's atoms again at its volume, to 0.003 eV/Å, and found its force constants by perturbation theory, at 500 eV and Γ. They were interpolated to 4×4×4 wavevectors, with the long-ranged forces of the Born charges. A mode's diffusivity sums its couplings to the others by the heat flux, and we gave that sum's delta function a Gaussian's standard deviation of 0.9 to 0.96 meV, which is four spacings of the lower half of the modes. The modes have Bose–Einstein statistics, and the structure is frozen at every temperature. Anharmonicity, the long free paths of sound waves, any electrons' heat and a film's interfaces are left out.", "known_error": "It usually reads low, and it failed its check on films. For about 55 bulk oxide glasses at room temperature, it gave a median 0.8 of the measured value, and 0.65 to 1.1 for eight in ten. About a quarter of those were measured as diffusivities, which we multiplied by our own heat capacities. For 19 oxide and nitride films the median was 0.8 too, but that range was 0.5 to 1.6, and it predicted the changes between one laboratory's films no better than assuming none. In–Zn and In–Ga–Zn oxides read 0.45 to 0.75, and no oxide of Hf or Zr could be checked. Other temperatures are nearly unchecked, and the cold values can be much lower still, as Si₃N₄'s was at 100 K.", "numerical_tests": "In tests on three to fourteen oxide cells each, other k-points, a higher cutoff or HSE06 moved the value at 300 K by under 2%. Twice the atoms moved Al₂O₃'s by 2%, and SiO₂'s by −1 ± 8%. VASP's force constants, with our own sum, agreed within 3% in two cells.", "cautions": ["Some of these results are doubtful; see the notes after them."], "at_300_k_w_per_m_k": 0.719, "its_standard_error_over_the_cells": 0.01, "by_cell_at_300_k_w_per_m_k": {"1": 0.743, "2": 0.708, "3": 0.717, "4": 0.696, "5": 0.759, "6": 0.691}, "thermal_diffusivity_at_300_k_mm2_per_s": 0.276, "by_temperature_w_per_m_k": {"100 K": 0.416, "150 K": 0.537, "200 K": 0.621, "250 K": 0.679, "300 K": 0.719, "400 K": 0.768, "500 K": 0.795, "600 K": 0.811}, "notes_on_the_results": {"cautions": ["In cells 2 and 5, the Bragg reflections are near or over our limit for a glass, so there may be some crystalline order."]}}, "minimum_thermal_conductivity": {"method": "Cahill and Pohl's formula, for comparison, with the speeds of sound from Voigt's averages of VASP's r²SCAN+rVV10 elastic constants. For those a learned potential proposed how the ions follow a strain.", "known_error": "For about 75 oxides and nitrides, the value at 300 K was a median 1.0 times the measured one, and 0.7 to 1.6 for eight in ten. Such cells' Young's moduli average about a fifth under the measured ones, so the speeds are probably a tenth low.", "longitudinal_and_transverse_speeds_km_per_s": [4.78, 2.38], "at_300_k_w_per_m_k": 0.88, "at_high_temperature_w_per_m_k": 0.98}, "thermodynamics": {"method": "Our harmonic sums over the same r²SCAN+rVV10 modes of our DFT code, at constant volume.", "known_error": "They weren't checked against measurements. They leave out anharmonicity, expansion, the glass transition and the configurational entropy.", "heat_capacity_j_per_g_k": {"100 K": 0.195, "150 K": 0.274, "200 K": 0.334, "250 K": 0.377, "300 K": 0.408, "400 K": 0.447, "500 K": 0.469, "600 K": 0.482}, "vibrational_entropy_at_300_k_j_per_k_and_mole_of_atoms": 23.2, "zero_point_energy_mev_per_atom": 60.3}, "vibrations": {"method": "Our sums over the same harmonic r²SCAN+rVV10 modes and Allen–Feldman diffusivities of our DFT code, with the cells pooled. A participation ratio is 1 where all atoms share a mode's energy equally.", "known_error": "They weren't checked against measurements. In four cells of various glasses, VASP's wavenumbers agreed within about 5 cm⁻¹ (root mean square). So small a cell describes the lowest band poorly, and overstates a localised mode's participation ratio.", "columns": ["per cent of the modes", "their mean diffusivity in mm²/s", "per cent of the conductivity at 300 K", "their mean participation ratio at Γ", "per cent of the infrared intensity at Γ, by the Born charges of every cell"], "by_wavenumber_per_cm": {"0 to 50": [2.3, 0.671, 7.2, 0.21, 0.3], "50 to 100": [11.5, 0.374, 19.3, 0.3, 1.0], "100 to 150": [13.3, 0.33, 19.4, 0.34, 2.0], "150 to 200": [9.4, 0.321, 13.0, 0.38, 3.3], "200 to 250": [8.5, 0.25, 8.8, 0.38, 5.4], "250 to 300": [6.9, 0.189, 5.2, 0.34, 8.5], "300 to 350": [6.1, 0.188, 4.3, 0.27, 11.2], "350 to 400": [5.9, 0.192, 4.0, 0.22, 14.8], "400 to 450": [6.1, 0.216, 4.3, 0.23, 17.3], "450 to 500": [6.1, 0.234, 4.3, 0.24, 10.2], "500 to 550": [5.9, 0.212, 3.4, 0.23, 8.6], "550 to 600": [5.8, 0.21, 3.1, 0.22, 6.9], "600 to 650": [4.8, 0.192, 2.1, 0.17, 4.5], "650 to 700": [3.5, 0.156, 1.1, 0.13, 2.8], "700 to 750": [2.3, 0.092, 0.4, 0.1, 1.5], "750 to 800": [1.2, 0.034, 0.1, 0.05, 1.1], "800 to 850": [0.3, 0.029, 0.0, 0.02, 0.5]}}, "dielectric_response": {"method": "Perturbation theory in r²SCAN+rVV10 by our DFT code, on a shifted 2×2×2 mesh, with the ions' part from the harmonic modes at Γ. One soft mode can dominate that part in a cell, so these are medians over every cell.", "known_error": "These weren't themselves checked against measurements. In 356 oxide cells both constants were a median 2% above those of a method in VASP, whose static constant erred by about 25% against measured oxides. That one was 1.6 to 1.8 times too high for five of nine films with much La or Zr, and only 0.4 to 0.6 of the four highest measured constants, those of Nb₂O₅, SrTa₂O₆, LaLuO₃ and a bismuth borate.", "electronic_dielectric_constant": 3.96, "static_dielectric_constant": 14.9, "mean_born_charges_e": {"Ga": 2.78, "Hf": 4.78, "O": -2.17, "Zn": 2.09}}, "run_times": ["r²SCAN+rVV10 relaxation, perturbation theory with a field and Allen–Feldman sums in our DFT code, 6 runs (96 to 103 atoms): 625 to 838 s each on 16 vCPUs (AMD EPYC)."]}